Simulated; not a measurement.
{"formula": "AlVTe2O8", "space_group": "P2_1/c", "property": "the gap and the moments in a hybrid functional", "method": {"name": "a hybrid functional, starting from the crystal as relaxed in r²SCAN+rVV10", "program": "dft", "settings": {"hybrid": "B3LYP"}, "run_in": "B3LYP", "as_run": ["The DFT code calculated the crystal as relaxed in r²SCAN+rVV10, with no atom moved, in B3LYP, which has 20% exact exchange at every range, with parameters fitted to molecules."], "in_general": "Bands and any moments are made self-consistent in the hybrid from the ground state's magnetic order, with atoms held and without spin–orbit coupling. The less a crystal screens, the more exact exchange it needs. In our tests against 125 nonmagnetic solids' measured gaps, HSE06 was mostly nearer where PBE0 gave under 5 eV, which averaged 0.5 too wide. PBE0 was nearer above. Beyond 6.5 eV both fell short. The DFT code gives the levels and the moments, and our own scripts find the band edges among them."}, "notes": ["The DFT code calculated the crystal as relaxed in r²SCAN+rVV10, with no atom moved, in B3LYP, which has 20% exact exchange at every range, with parameters fitted to molecules."], "values": {"band_gap_by_B3LYP_in_eV": 4.28}, "structure": {"cell": {"a": 7.846, "b": 4.8, "c": 17.574, "beta": 113.23}, "sites": [["Al", "4e", 0.011, 0.2498, 0.1758], ["V", "4e", 0.2766, 0.2272, 0.4288], ["Te", "4e", 0.205, 0.6723, 0.0675], ["Te", "4e", 0.3339, 0.7373, 0.7796], ["O", "4e", 0.0332, 0.0798, 0.5796], ["O", "4e", 0.0989, 0.0449, 0.9008], ["O", "4e", 0.0991, 0.5689, 0.2501], ["O", "4e", 0.2226, 0.5675, 0.8624], ["O", "4e", 0.2342, 0.0769, 0.2148], ["O", "4e", 0.3335, 0.1094, 0.5336], ["O", "4e", 0.3738, 0.6116, 0.1795], ["O", "4e", 0.4522, 0.1234, 0.9196]], "relaxed_in": "r²SCAN+rVV10", "starting_structure": "a measured one from the Crystallography Open Database"}, "notes_on_the_results": {"notes": ["Band gap (B3LYP): 4.28 eV, indirect, from a point near k = (0, 0.29, 0) to the zone-boundary point k = (0.5, 0, 0). The least direct gap is 4.29 eV, at a point near k = (0.47, 0, −0.58). r²SCAN+rVV10's own gap is 2.94 eV, from a point near k = (0, 0.29, 0) to the zone-boundary point k = (0.5, 0, −0.5), and its least direct gap is 2.95 eV. Here k is in the reciprocal axes of the conventional cell."]}, "run_times": {"this_calculation": ["B3LYP single point with band energies (48 atoms, 18 k-points, bands at 9 k-points): 2.0 min on 32 vCPUs (Intel Xeon)."]}}